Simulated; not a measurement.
{"formula": "Ba(BF4)F", "space_group": "Pmn2_1", "property": "spin–orbit splittings at the band edges", "method": {"name": "r²SCAN with spin–orbit coupling", "program": "our DFT code", "known_error": "In our tests on 11 semiconductors with no atom heavier than tellurium, r²SCAN's split-off energies were typically 5% under the measured ones (in Carrier and Wei, arXiv:cond-mat/0403409), while its gaps are usually too narrow, and its spin splittings have had only one test against measurement (Sakano et al., arXiv:1205.3005)."}, "notes": ["The bands, and so the gap, were made self-consistent with spin–orbit coupling, with no atom moved.", "Coordinates of k are in the reciprocal axes of the conventional cell.", "The remaining notes are on the crystal's structure and ground state.", "The gap of a halide in r²SCAN is typically 25 to 35% too narrow, by our tests."], "values": {"r²SCAN_gap_without_the_coupling_eV": 8.7, "r²SCAN_gap_with_the_coupling_eV": 8.69, "valence_top_at": "near k = (0.42, 0, 0.5)", "conduction_bottom_at": "Γ", "valence_spin_splitting_meV": 0, "conduction_spin_splitting_meV": 0, "conduction_spin_splitting_coefficient_α_eV_Å": "under 0.05"}, "structure": {"cell": {"a": 4.984, "b": 8.501, "c": 4.483}, "sites": [["Ba", "2a", 0, 0.1609, 0], ["B", "2a", 0, 0.6393, 0.095], ["F", "2a", 0, 0.4857, -0.0013], ["F", "2a", 0, 0.6511, 0.4054], ["F", "2a", 0, 0.9826, 0.4974], ["F", "4b", 0.2286, 0.7204, 0.9887]], "relaxed_in": "r²SCAN", "starting_structure": "a calculated one, made by putting other elements into a structure from the Materials Project or the Crystallography Open Database and relaxing it with the learned potential PET-OMat"}, "ground_state": {"method": "r²SCAN", "program": "our DFT code", "energy_above_hull_meV_per_atom": 0, "magnetic_order": "none"}, "notes_on_the_results": {"notes": ["Without the coupling, neither edge is a threefold level that lies clear of the other bands, so no split-off energy is given.", "Spins at the valence edge: the band's two branches lie within 1 meV of each other. The edge lies 0.105 Å⁻¹ from the zone-boundary point k = (0.5, 0, 0.5), where time reversal makes them meet, and 3.2 meV higher than the band there. That is more than the splitting, so the edge has been moved by something else, and no linear coefficient describes it.", "Spins at the conduction edge: the band's two branches lie within 1 meV of each other. Near Γ they have no splitting that is linear in k, or one with a coefficient under 0.05 eV Å.", "The remaining notes are on the crystal's structure and ground state.", "An estimate puts this formula's other structure higher. It rests on a stored DFT result in VASP's r²SCAN, shifted by a fit to the scale of our DFT code's r²SCAN. Only the shift depends on a structure that a learned potential relaxed."]}, "run_times": {"this_property": ["Our DFT code, r²SCAN+SOC single point with band energies (14 atoms, 48 k-points, with a search for the band edges over many further k-points): 39 s on 16 vCPUs (AMD EPYC)."]}}